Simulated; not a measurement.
{"formula": "Y3Rh4B4C3", "space_group": "I4/mmm", "property": "plasma frequency and Fermi velocity", "method": {"name": "r²SCAN", "program": "The DFT code and BoltzTraP2 26.3.1", "known_error": "In our tests on 28 metals, its plasma frequencies missed the measured ones by 13% in the median and were mostly too high, most of all in the magnets Fe and FeSn, at 1.7 and 2.6 times the measured."}, "notes": ["BoltzTraP2 interpolated the bands from 132 irreducible k-points. The sums over the Fermi surface are at 300 K, without spin–orbit coupling. The plasma frequency is Drude's, unscreened. All electrons are taken to have one mean free path λ, which isn't calculated. Correlations that make electrons heavier are left out."], "structure": {"cell": {"a": 3.727, "c": 25.872}, "sites": [["Y", "2a", 0, 0, 0], ["Y", "4e", 0, 0, 0.298], ["Rh", "8g", 0, 0.5, 0.1015], ["B", "4e", 0, 0, 0.1475], ["B", "4e", 0, 0, 0.4424], ["C", "2b", 0, 0, 0.5], ["C", "4e", 0, 0, 0.2054]], "relaxed_in": "r²SCAN", "starting_structure": "a calculated one from the Open Quantum Materials Database"}, "values": {"plasma_frequency_eV": 4.63, "rms_fermi_velocity_1e5_m_per_s": 5.73, "resistivity_times_mean_free_path_1e-16_ohm_m2": 13.8, "lowest_plasma_frequency_eV": 3.24, "highest_plasma_frequency_eV": 5.19, "resistivity_times_mean_free_path_along_best_axis_1e-16_ohm_m2": 11.1, "resistivity_times_mean_free_path_along_worst_axis_1e-16_ohm_m2": 26.7}, "ground_state": {"method": "r²SCAN", "program": "dft", "energy_above_hull_meV_per_atom": 29, "magnetic_order": "none"}, "notes_on_the_results": {"notes": ["The plasma frequency is 5.19 eV in the ab plane and 3.24 along c, with a root mean square of 4.63. On their own k-mesh, these sums have 0.32 states per eV and atom at the Fermi level.", "The resistivity times λ is 11.1 × 10⁻¹⁶ Ω m² in the ab plane and 26.7 along c, with a harmonic mean of 13.8."]}, "run_times": {"this_property": ["r²SCAN single point with band energies (14 atoms, 256 k-points, bands at 51 k-points): 17 s on 4 vCPUs (AMD EPYC).", "r²SCAN single point with band energies, 2 runs (14 atoms, 256 k-points): 10 s (bands at 132 k-points) and 17 s (bands at 320 k-points) on 16 vCPUs (AMD EPYC).", "BoltzTraP2, band interpolation and Boltzmann transport, 2 runs (14 atoms, 11 bands): 7 s (51 irreducible k-points) and 8 s (132 irreducible k-points) on 4 vCPUs (AMD EPYC).", "Together these used 9.3 vCPU-minutes."]}}